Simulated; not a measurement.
{"material": "amorphous Al₀.₇Si₀.₃O₀.₆₆N₀.₆₆ on GaN", "family": "amorphous insulators on GaN and silicon carbide", "design": {"channel": "GaN", "host": "Al", "guest": "Si", "share": 0.3, "nitrogen": 0.5}, "what": "one cell of amorphous Al₀.₇Si₀.₃O₀.₆₆N₀.₆₆", "formula": "Al39N37O37Si17", "method": "Quenched from the melt with the learned potential PET-MAD, which also gave the vibrations, and relaxed with its cell in r²SCAN (our DFT code). The gap with vibrations is from one snapshot, so its difference from the gap at rest is noisy. A gap is at Γ. It passes over one filled level for every 20 anions, and up to as many empty ones that are spread over fewer than ten atoms. Our DFT code is version 0.2.0, and VASP is version 6.6.1, in our patched build r10. PET-MAD gives forces in two ways, as the gradient of its energy and by a quicker direct prediction, which needn't agree with it. This cell was quenched with the gradient, and the glasses in the method's own check against measurements with the direct forces. The optical permittivity is from r²SCAN in VASP.", "check_against_measurements": {"summary": "Barriers for holes were compared with 18 photoemission values from three groups, mostly of simple oxides on GaN. A change of insulator within one group's values was 0.63 eV off, against 1.03 eV for predicting no change, but among the metal oxides alone it was hardly better than predicting no change. Barriers for electrons failed the same check (1.6 eV off, no better than no change), and oxynitrides, the interface's own dipole and the other properties are unchecked.", "properties": {"barrier for holes": {"bar": "missed, with an error in a change of 0.63 eV, where 0.5 was allowed and predicting no change gives 1.03", "least_change_taken_as_resolved": "0.65 eV"}}, "failed": {"barrier for electrons": "an error in a change of 1.63 eV, against a bar of 0.50 and 1.60 for predicting no change"}}, "known_limit": "Against 12 measured cases on GaN and SiC, ten of this method's conduction edges were within about 0.8 eV, as often high as low. MgO's was about 3 eV too low, and that of an oxide of Al and Ti 1.5 eV too high. So a change in the barrier for electrons between insulators was no better than predicting none.", "caveats": ["By our own rule, a cell is partly crystallised if its cations' strongest Bragg peak is over half a perfect crystal's. Glassy ones have 0.15 to 0.4 of it, and some lie between.", "The hybrid's gaps of these glasses can miss those of real films by about 2 eV either way. Silica's is 9.9 eV against a measured 8.9 (Afanas'ev and Stesmans, 2000), and MgO's barriers on GaN are 2.3 eV for holes and 0.1 for electrons, against a measured 1.2 and 2.8 (Supardan and colleagues, 2019)."], "quench_ps": 13.8, "partly_crystallised": false, "density_g_cm3": 3.001, "optical_permittivity_zz": 3.431, "gap_ev": {"r2scan": 3.272, "hse06": 4.139, "dielectric_dependent_pbe0": 5.232, "dielectric_dependent_pbe0_with_vibrations": 4.595}, "cations": {"Al": {"anions_around": 4.308, "median_bond_angstrom": 1.861}, "Si": {"anions_around": 4.0, "median_bond_angstrom": 1.716}}, "largest_force_left_ev_angstrom": 0.033, "structure_from_learned_potential": {"lattice_angstrom": [[11.357, 0.0, 0.0], [0.0, 11.357, 0.0], [0.0, 0.0, 11.357]], "sites_fractional": [["O", 0.563, 0.639, 0.6516], ["Al", 0.8615, 0.7815, 0.2039], ["Al", 0.9156, 0.5613, 0.2872], ["Si", 0.0284, 0.4335, 0.4789], ["N", 0.3519, 0.3306, 0.6058], ["N", 0.9798, 0.7968, 0.0618], ["N", 0.4058, 0.5532, 0.4924], ["O", 0.2387, 0.68, 0.4087], ["Al", 0.6568, 0.4377, 0.3585], ["N", 0.7908, 0.3534, 0.3701], ["Al", 0.9975, 0.4326, 0.0305], ["O", 0.5591, 0.3111, 0.1118], ["N", 0.9854, 0.5719, 0.4352], ["Si", 0.364, 0.1547, 0.9267], ["N", 0.2242, 0.944, 0.2137], ["N", 0.8412, 0.6529, 0.6373], ["O", 0.1507, 0.6735, 0.6486], ["Si", 0.9042, 0.3244, 0.2778], ["Al", 0.1464, 0.5742, 0.7668], ["O", 0.3249, 0.3408, 0.1777], ["O", 0.2242, 0.7031, 0.0979], ["O", 0.2892, 0.5063, 0.7885], ["Si", 0.5396, 0.759, 0.9731], ["O", 0.6795, 0.4847, 0.0011], ["O", 0.9595, 0.8425, 0.7292], ["Al", 0.6737, 0.1979, 0.7426], ["N", 0.7469, 0.4867, 0.7539], ["O", 0.6503, 0.6812, 0.8991], ["Al", 0.1408, 0.9986, 0.8931], ["Al", 0.7684, 0.0889, 0.215], ["Al", 0.9078, 0.9427, 0.0472], ["Si", 0.604, 0.9321, 0.6575], ["O", 0.4542, 0.1334, 0.4538], ["Si", 0.5506, 0.002, 0.0873], ["Al", 0.6857, 0.6695, 0.741], ["N", 0.4643, 0.1082, 0.022], ["Al", 0.6283, 0.6689, 0.2459], ["Al", 0.632, 0.4519, 0.6398], ["N", 0.1855, 0.2669, 0.7756], ["Al", 0.918, 0.236, 0.6231], ["O", 0.3599, 0.5606, 0.262], ["N", 0.5276, 0.7089, 0.39], ["Al", 0.1288, 0.8179, 0.1626], ["Al", 0.3695, 0.6466, 0.1316], ["Al", 0.1058, 0.8223, 0.6816], ["O", 0.0296, 0.0376, 0.0596], ["O", 0.1376, 0.1918, 0.1841], ["Si", 0.5894, 0.204, 0.0234], ["N", 0.5915, 0.8972, 0.9806], ["Al", 0.9067, 0.1488, 0.8734], ["O", 0.09, 0.8282, 0.5201], ["O", 0.2226, 0.1546, 0.389], ["O", 0.199, 0.9, 0.9924], ["Al", 0.5526, 0.0186, 0.3765], ["N", 0.668, 0.5304, 0.4943], ["Al", 0.8076, 0.6318, 0.4755], ["Si", 0.8493, 0.8102, 0.6459], ["Al", 0.3411, 0.3534, 0.7749], ["Al", 0.7234, 0.2313, 0.4532], ["Al", 0.1185, 0.6729, 0.4951], ["N", 0.6281, 0.2859, 0.6015], ["Al", 0.6964, 0.9538, 0.8647], ["O", 0.4675, 0.8942, 0.6707], ["O", 0.8275, 0.1469, 0.5364], ["N", 0.6965, 0.0935, 0.3601], ["O", 0.8389, 0.2196, 0.7537], ["N", 0.8851, 0.1972, 0.2076], ["O", 0.9212, 0.3993, 0.5879], ["N", 0.6687, 0.0963, 0.0931], ["Al", 0.9909, 0.8838, 0.4176], ["Si", 0.8841, 0.5145, 0.6956], ["O", 0.8355, 0.0094, 0.9242], ["N", 0.3725, 0.3042, 0.9256], ["O", 0.3003, 0.3768, 0.382], ["O", 0.9874, 0.0323, 0.3891], ["Al", 0.4143, 0.5619, 0.8697], ["O", 0.3603, 0.9477, 0.4069], ["O", 0.0302, 0.0774, 0.8114], ["N", 0.1643, 0.3975, 0.0024], ["N", 0.9881, 0.2641, 0.9647], ["N", 0.1267, 0.6907, 0.8776], ["N", 0.1591, 0.4488, 0.5525], ["N", 0.0679, 0.1893, 0.5842], ["N", 0.4942, 0.967, 0.227], ["O", 0.5227, 0.7044, 0.1098], ["Al", 0.4286, 0.4206, 0.2871], ["N", 0.4061, 0.511, 0.0312], ["Si", 0.3585, 0.9086, 0.2633], ["N", 0.407, 0.7223, 0.908], ["Al", 0.1413, 0.0967, 0.6961], ["Al", 0.7645, 0.6132, 0.0028], ["O", 0.364, 0.7664, 0.2566], ["N", 0.9196, 0.5734, 0.9761], ["Al", 0.3503, 0.9805, 0.7117], ["O", 0.5185, 0.4597, 0.7911], ["N", 0.5834, 0.5104, 0.2393], ["O", 0.6237, 0.9572, 0.5152], ["O", 0.5291, 0.342, 0.3888], ["N", 0.7128, 0.8333, 0.72], ["Si", 0.0093, 0.6881, 0.964], ["Al", 0.7781, 0.0057, 0.4747], ["Al", 0.4845, 0.2725, 0.5246], ["O", 0.3854, 0.1024, 0.7963], ["Al", 0.0616, 0.1576, 0.4253], ["N", 0.0373, 0.3182, 0.3734], ["Al", 0.1781, 0.3047, 0.6244], ["Al", 0.654, 0.4103, 0.8683], ["Al", 0.0008, 0.186, 0.108], ["N", 0.2154, 0.1322, 0.9663], ["N", 0.8504, 0.8634, 0.5046], ["N", 0.6452, 0.0448, 0.7427], ["Si", 0.141, 0.2692, 0.9203], ["Al", 0.2093, 0.2886, 0.2849], ["O", 0.8298, 0.938, 0.1833], ["N", 0.9424, 0.4413, 0.1862], ["Al", 0.2528, 0.7615, 0.9498], ["N", 0.1959, 0.9417, 0.7483], ["Si", 0.321, 0.0752, 0.458], ["Si", 0.3067, 0.4454, 0.5116], ["Si", 0.3756, 0.6621, 0.3697], ["N", 0.6455, 0.2549, 0.8917], ["Al", 0.5583, 0.4605, 0.0927], ["Si", 0.3136, 0.3896, 0.0364], ["O", 0.0109, 0.7977, 0.2833], ["O", 0.2804, 0.0691, 0.5927], ["Si", 0.5421, 0.6187, 0.5081], ["Al", 0.1875, 0.0563, 0.1114], ["O", 0.7438, 0.7127, 0.1171], ["O", 0.0075, 0.5041, 0.7614], ["N", 0.7948, 0.6669, 0.317]]}, "structure_after_r2scan": {"lattice_angstrom": [[11.03, -0.02, 0.146], [-0.02, 11.476, -0.174], [0.146, -0.174, 11.544]], "sites_fractional": [["O", 0.5581, 0.6289, 0.6529], ["Al", 0.862, 0.7824, 0.2058], ["Al", 0.9207, 0.5606, 0.287], ["Si", 0.026, 0.4311, 0.4774], ["N", 0.3517, 0.3364, 0.6049], ["N", 0.982, 0.7975, 0.0672], ["N", 0.4017, 0.5535, 0.487], ["O", 0.2344, 0.6819, 0.409], ["Al", 0.6574, 0.4353, 0.3575], ["N", 0.7909, 0.3488, 0.3708], ["Al", 0.9962, 0.4267, 0.0364], ["O", 0.558, 0.3133, 0.1102], ["N", 0.984, 0.5683, 0.4364], ["Si", 0.3666, 0.1569, 0.9217], ["N", 0.2252, 0.9431, 0.209], ["N", 0.839, 0.6527, 0.636], ["O", 0.1514, 0.678, 0.6514], ["Si", 0.9078, 0.32, 0.2779], ["Al", 0.147, 0.5819, 0.7671], ["O", 0.3226, 0.3443, 0.1776], ["O", 0.2233, 0.7095, 0.0964], ["O", 0.2858, 0.5074, 0.7929], ["Si", 0.5446, 0.7583, 0.9768], ["O", 0.678, 0.4862, 0.9962], ["O", 0.9553, 0.8426, 0.7289], ["Al", 0.6694, 0.1961, 0.741], ["N", 0.7428, 0.4884, 0.7524], ["O", 0.6623, 0.6841, 0.9009], ["Al", 0.1351, 0.0019, 0.8908], ["Al", 0.7693, 0.0893, 0.2154], ["Al", 0.903, 0.94, 0.0443], ["Si", 0.6037, 0.9322, 0.6527], ["O", 0.4546, 0.1346, 0.4512], ["Si", 0.551, 0.0054, 0.0866], ["Al", 0.6833, 0.6677, 0.7408], ["N", 0.4614, 0.1076, 0.0205], ["Al", 0.6327, 0.665, 0.2508], ["Al", 0.6278, 0.454, 0.6388], ["N", 0.1848, 0.2697, 0.7747], ["Al", 0.9141, 0.2411, 0.6263], ["O", 0.3573, 0.5613, 0.2619], ["N", 0.5285, 0.7072, 0.3931], ["Al", 0.1268, 0.8177, 0.1721], ["Al", 0.3681, 0.6468, 0.1352], ["Al", 0.1063, 0.8278, 0.6796], ["O", 0.0323, 0.0315, 0.047], ["O", 0.1484, 0.1822, 0.1779], ["Si", 0.5902, 0.205, 0.0236], ["N", 0.5931, 0.8975, 0.9818], ["Al", 0.8968, 0.1505, 0.8749], ["O", 0.0916, 0.8266, 0.5224], ["O", 0.2195, 0.1495, 0.3877], ["O", 0.2217, 0.9149, 0.982], ["Al", 0.5544, 0.0171, 0.3774], ["N", 0.6688, 0.5289, 0.4926], ["Al", 0.8091, 0.6313, 0.4752], ["Si", 0.8454, 0.8093, 0.6452], ["Al", 0.3457, 0.357, 0.7761], ["Al", 0.7236, 0.2305, 0.4538], ["Al", 0.1168, 0.6693, 0.5019], ["N", 0.6268, 0.2872, 0.6016], ["Al", 0.6931, 0.9503, 0.8579], ["O", 0.463, 0.8941, 0.6643], ["O", 0.8264, 0.1513, 0.5378], ["N", 0.7009, 0.0924, 0.3614], ["O", 0.8368, 0.2224, 0.7555], ["N", 0.8944, 0.191, 0.2096], ["O", 0.9168, 0.4005, 0.5875], ["N", 0.6698, 0.1019, 0.0948], ["Al", 0.9916, 0.8786, 0.4238], ["Si", 0.8821, 0.5174, 0.6925], ["O", 0.8319, 0.0053, 0.9231], ["N", 0.3743, 0.3048, 0.9248], ["O", 0.2975, 0.3735, 0.3814], ["O", 0.9753, 0.0273, 0.4031], ["Al", 0.4115, 0.5607, 0.8757], ["O", 0.3588, 0.9482, 0.4053], ["O", 0.025, 0.082, 0.81], ["N", 0.1626, 0.3949, 0.0048], ["N", 0.9831, 0.2617, 0.9681], ["N", 0.1311, 0.6965, 0.8806], ["N", 0.1551, 0.4499, 0.5539], ["N", 0.067, 0.1936, 0.585], ["N", 0.4965, 0.9688, 0.2258], ["O", 0.5238, 0.7032, 0.109], ["Al", 0.4269, 0.4221, 0.288], ["N", 0.4047, 0.5114, 0.0335], ["Si", 0.3589, 0.9074, 0.2628], ["N", 0.4136, 0.7193, 0.9085], ["Al", 0.1379, 0.1037, 0.6969], ["Al", 0.7667, 0.6126, 0.0038], ["O", 0.364, 0.766, 0.2595], ["N", 0.927, 0.5696, 0.9863], ["Al", 0.3493, 0.9874, 0.7069], ["O", 0.5125, 0.453, 0.7919], ["N", 0.5854, 0.5073, 0.2408], ["O", 0.6251, 0.9605, 0.5136], ["O", 0.5274, 0.3424, 0.3887], ["N", 0.7041, 0.8304, 0.7184], ["Si", 0.0172, 0.6847, 0.9741], ["Al", 0.7898, 0.0085, 0.4711], ["Al", 0.4838, 0.2735, 0.5216], ["O", 0.3931, 0.1074, 0.7907], ["Al", 0.0554, 0.1562, 0.4285], ["N", 0.0403, 0.3142, 0.3724], ["Al", 0.1761, 0.3105, 0.6283], ["Al", 0.6523, 0.408, 0.866], ["Al", 0.0096, 0.1794, 0.1029], ["N", 0.2134, 0.1353, 0.9577], ["N", 0.8469, 0.86, 0.508], ["N", 0.6483, 0.043, 0.7396], ["Si", 0.14, 0.269, 0.9185], ["Al", 0.2077, 0.2823, 0.2834], ["O", 0.8268, 0.937, 0.1825], ["N", 0.9452, 0.4364, 0.1912], ["Al", 0.2595, 0.7691, 0.9511], ["N", 0.1926, 0.9483, 0.7449], ["Si", 0.3187, 0.0757, 0.4571], ["Si", 0.3052, 0.4434, 0.5098], ["Si", 0.3745, 0.6624, 0.3698], ["N", 0.6465, 0.2537, 0.8923], ["Al", 0.5587, 0.4608, 0.094], ["Si", 0.3133, 0.3883, 0.0383], ["O", 0.0108, 0.7986, 0.2871], ["O", 0.2793, 0.0728, 0.5913], ["Si", 0.5406, 0.6174, 0.508], ["Al", 0.2023, 0.0469, 0.0974], ["O", 0.7454, 0.7082, 0.1222], ["O", 0.0056, 0.5114, 0.7593], ["N", 0.7982, 0.6674, 0.3186]]}, "run_times": ["r²SCAN and HSE06 on the channel's crystal in our DFT code (4 atoms): 11 s on 16 vCPUs (Intel Xeon).", "melt and quench of the insulator on the channel with PET-MAD, 10 runs (314 atoms): 701 to 1,709 s each on 16 vCPUs (AMD EPYC, Intel Xeon).", "r²SCAN relaxation of the stack in our DFT code, 10 runs (404 atoms): 307 to 1,190 s each on 16 vCPUs (AMD EPYC, Intel Xeon).", "melt, quench and vibrations of the glass with PET-MAD, on its energy's gradient, 6 runs (130 atoms): 3,216 to 4,868 s each on 4 vCPUs (AMD EPYC, Intel Xeon).", "r²SCAN relaxation of the glass in our DFT code, 6 runs (130 atoms): 76 to 202 s each on 16 vCPUs (AMD EPYC, Intel Xeon).", "levels of the glass in our DFT code, once with HSE06 and twice with dielectric-dependent PBE0, 6 runs (130 atoms): 137 to 307 s each on 16 vCPUs (AMD EPYC, Intel Xeon)."]}